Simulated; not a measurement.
{"formula": "ErMnNi4", "space_group": "F-43m", "property": "magnetic ground state among collinear orders", "method": {"name": "r²SCAN", "program": "our DFT code", "known_error": "On metals of V to Ni other than oxides and halides in our tests, it told rightly whether a magnet has a net moment or is an antiferromagnet in 82 of 96, made strong magnets' net moments 14% too large on average, and gave moments to 13 of 22 that have no magnetic order. Its competing phases and elements may have used one too. Put on one zero, their energies agreed within 0.13 meV per atom in nine of ten, but about one magnetic run in fifty ended in another state."}, "notes": ["The moments are spins alone, and a site's is that within a sphere whose radius is about 0.4 of its atom's shortest bond.", "Moments that are too large can reverse the polarisation's sign, as they do in iron.", "Er is calculated as trivalent, with its 4f electrons held in the core, so their moment and levels are left out. Its PAW file is pslibrary's, regenerated with an added f projector that was set by agreement with VASP.", "In our tests r²SCAN made most magnetic metals' net moments too large, a few by over half. A weak moment can be several times too large, and even a large one may not be real."], "caution": "Some of these results are doubtful; see the notes after them.", "structure": {"cell": {"a": 6.842}, "sites": [["Er", "4a", 0, 0, 0], ["Mn", "4c", 0.25, 0.25, 0.25], ["Ni", "16e", 0.624, 0.624, 0.624]], "relaxed_in": "r²SCAN", "starting_structure": "a calculated one from the Materials Project"}, "values": {"magnetic_order_without_4f_moments": "ferromagnetic", "kind_of_order_is_decided_in_this_method": true, "net_moment_without_4f_moments_μB_per_formula_unit": 5.62, "magnetisation_without_4f_moments_T": 0.82, "site_moments_without_4f_moments_μB": {"Er": -0.07, "Mn": 4.11, "Ni": 0.45}, "spin_polarisation_at_fermi_level_percent_without_4f_moments": -72, "list_of_orders": [{"order": "parallel spins", "energy_meV_per_magnetic_atom": 0}, {"order": "spins opposed in 1/4 of the Mn–Mn pairs at 4.84 Å and half at 6.84 Å", "energy_meV_per_magnetic_atom": 30}, {"order": "spins opposed in 2/3 of the Mn–Mn pairs at 4.84 Å and none at 6.84 Å", "energy_meV_per_magnetic_atom": 85}, {"order": "spins opposed in 2/3 of the Mn–Mn pairs at 4.84 Å and 1/3 at 6.84 Å", "energy_meV_per_magnetic_atom": 88}]}, "ground_state": {"method": "r²SCAN", "program": "our DFT code", "energy_above_hull_meV_per_atom": 8}, "notes_on_the_results": {"notes": ["By their coarse meshes of k-points, the list's energies can be several meV off.", "The polarisation is averaged over about 0.1 eV, and is negative since it favours the minority spin.", "This is the lowest state found from six collinear starts. The list's distances and energies, per Mn, are from rougher runs with fewer k-points, on the structure relaxed from parallel spins. With the two compared states relaxed and with the full k-points, the best other state of short period lies 89 meV per Mn higher. An order that turns over less often, as with two layers up and two down, lies closer to parallel spins, at +32 meV per Mn with the full k-points, but isn't counted as the best other state. The list leaves out further states, from +96 up."]}}